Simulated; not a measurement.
{"formula": "CrTiF6", "space_group": "C2/m", "property": "orbital make-up of the electronic states", "method": {"name": "r²SCAN+U (U = 1 eV on Cr and 1.4 eV on Ti), with Löwdin's projections of the states", "program": "our DFT code", "known_error": "In our tests on eleven compounds of Cr to Ni, VASP's U, which acts on other orbitals than our DFT code's, gave the d states 1 to 9 points more of the valence edge, in one made the lowest empty state another band's, and moved the d states' centre up by up to 0.4 eV and the anion's p down by up to 0.6 in the five where those were compared, while another choice of orbitals often changes a share by 10 to 60% of itself."}, "notes": ["Our DFT code projects the states on free atoms' orbitals, made orthogonal by Löwdin's method, and our own script averages over energy, so counts and shares are approximate.", "A shell's centre is the mean energy of the middle 80% of its filled states, over all its element's atoms, and its marks are the means around their 10% and 90% points. Its count includes its share of the bonds, so a formally empty shell has one too.", "What a shell has below the lowest energy that is counted, as in the 2s bands of N, O and F, is left out, so its count can be short.", "Energies are from the valence-band top, and states are counted down to −12 eV. A shell may have gaps between its marks, so its centre is a mean and needn't be a level. Weight in a distant band can pull a mark far out, and the centre too.", "The U lowers the filled states of the shell that it acts on and raises the empty ones, so these figures depend on its size.", "The shares of the highest filled and the lowest empty state are means over any states that are degenerate with them. Those within 0.3 eV can differ, since a flatter band nearby can outweigh that state.", "The rest of the states lies in shells that aren't named, such as most elements' outer s, or in no orbital, as between the atoms. Most metals' empty p shells aren't projected on, so their neighbours' counts and shares take in part of that weight.", "The remaining notes are on the crystal's structure and ground state.", "In our tests on five chlorides and bromides, the gap in r²SCAN with a U was up to 1.5 eV too narrow. We have tested no fluoride, whose gap may be several eV too narrow.", "r²SCAN+U can choose the wrong magnetic order, or give one to a crystal that really has none."], "caution": "The crystal's structure or ground state is in some doubt; see the notes after the results.", "structure": {"cell": {"a": 9.042, "b": 5.544, "c": 5.129, "beta": 125}, "sites": [["Cr", "2a", 0, 0, 0], ["Ti", "2d", 0, 0.5, 0.5], ["F", "4i", 0.2446, 0, 0.3665], ["F", "8j", 0.0582, 0.2441, 0.8089]], "relaxed_in": "r²SCAN+U (U = 1 eV on Cr and 1.4 eV on Ti)", "starting_structure": "a calculated one from the Alexandria database"}, "values": {"filled_shells": {"Cr 3d": {"electrons_per_atom": 3.8, "centre_eV": -4.18, "lower_mark_eV": -7.4, "upper_mark_eV": -2.3}, "Ti 3d": {"electrons_per_atom": 1.9, "centre_eV": -3.69, "lower_mark_eV": -7.6, "upper_mark_eV": 0.0}, "F 2p": {"electrons_per_atom": 5.6, "centre_eV": -5.87, "lower_mark_eV": -7.5, "upper_mark_eV": -4.6}}, "shares_within_0.3_eV_of_the_valence_band_top_percent": {"Ti 3d": 81, "F 2p": 13, "Cr 3d": 4, "the rest": 3}, "shares_within_0.3_eV_of_the_conduction_band_bottom_percent": {"Cr 3d": 57, "Ti 3d": 27, "F 2p": 8, "the rest": 9}, "shares_of_the_highest_filled_state_percent": {"Ti 3d": 84, "F 2p": 14, "the rest": 2}, "shares_of_the_lowest_empty_state_percent": {"Cr 3d": 58, "Ti 3d": 27, "F 2p": 5, "the rest": 10}, "other_spins_edge_below_the_valence_band_top_eV": 4.3, "other_spins_edge_above_the_conduction_band_bottom_eV": 0.89, "top_and_bottom_have_opposite_spins": false}, "ground_state": {"method": "r²SCAN+U", "program": "our DFT code", "energy_above_hull_meV_per_atom": 3, "magnetic_order": "ferromagnetic", "kind_of_order_is_decided_in_this_method": false}, "notes_on_the_results": {"notes": ["The remaining notes are on the crystal's structure and ground state.", "Started from a learned potential's guess instead, DFT relaxes the crystal into another form, with space group P-1 and 12.51 Å³ per atom, which is 5 meV per atom lower, and which the energy above the hull doesn't count.", "The electrons with a U may settle in several states, and this is the lowest that a search found in this cell."]}, "run_times": {"this_property": ["Our DFT code, r²SCAN+U single point with density of states (8 atoms, 6×6×6 k-mesh, 13×13×13 k-mesh for the density of states, spin-polarised): 31 s on 16 vCPUs (AMD EPYC)."]}}